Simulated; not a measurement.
{"formula": "MnRh4CuGa2", "space_group": "P4/mmm", "property": "relaxed structure and formation energy", "method": {"name": "r²SCAN", "program": "dft", "known_error": "On magnetic metals in our tests, it missed measured formation enthalpies by 0.08 eV per atom and volumes by 2% on average. Its competing phases and elements may have used any of our builds. Put on one zero, their energies agreed within 0.13 meV per atom in nine of ten, but about one magnetic run in fifty ended in another state."}, "notes": ["A learned potential took the relaxation's first steps, and DFT finished it. No distortion of lower symmetry was looked for, except any that an order of spins or orbitals brings, so the crystal may be unstable against one.", "The hull is built from a list of measured and predicted phases of these elements, in the same method. Most of those were relaxed by a learned potential and then loosely by DFT, which in a few left the potential's cell as it was.", "In our tests the cohesive energies of 22 transition metals missed by 0.4 eV per atom on average, and a compound carries its elements' errors in proportion.", "The states at the Fermi level are averaged over about 0.1 eV.", "A label such as Ga1 counts that element's sites, in the structure's order.", "Our list of phases has no other structure of this formula, so none was compared.", "r²SCAN can give a metal moments that are too large, or that the real one lacks, and can choose the wrong order."], "structure": {"cell": {"a": 4.225, "c": 5.976}, "sites": [["Mn", "1a", 0, 0, 0], ["Rh", "4i", 0, 0.5, 0.2522], ["Cu", "1d", 0.5, 0.5, 0.5], ["Ga", "1b", 0, 0, 0.5], ["Ga", "1c", 0.5, 0.5, 0]], "relaxed_in": "r²SCAN", "before_relaxation": {"source": "a calculated one from the Open Quantum Materials Database", "space_group": "P4/mmm", "cell": {"a": 4.258, "c": 6.026}, "sites": [["Mn", "1a", 0, 0, 0], ["Rh", "4i", 0, 0.5, 0.2501], ["Cu", "1d", 0.5, 0.5, 0.5], ["Ga", "1b", 0, 0, 0.5], ["Ga", "1c", 0.5, 0.5, 0]]}}, "values": {"formation_energy_eV_per_atom": -0.554, "energy_above_hull_meV_per_atom": 0, "cohesive_energy_eV_per_atom": 4.87, "band_gap_eV": 0.0, "states_at_fermi_level_per_eV_per_atom": 0.55, "unenhanced_sommerfeld_coefficient_mJ_per_K2_per_mol_of_atoms": 1.3, "density_g_per_cm3": 10.42, "volume_Å3_per_atom": 13.33, "magnetic_order": "antiferromagnetic", "kind_of_order_is_decided_in_this_method": true, "net_moment_μB_per_formula_unit": 0.0, "dimensions_of_bonding": 3, "is_polar": false, "nearest_neighbours_Å": {"Rh–Cu": 2.58, "Rh–Ga": 2.58, "Mn–Rh": 2.6}, "neighbours": {"Mn": "8 Rh at 2.60 Å and 6 Ga at 2.99 Å", "Rh": "2 Cu at 2.58 Å, 4 Ga (2 at 2.58 and 2 at 2.60 Å), 2 Mn at 2.60 Å and 6 Rh (1 at 2.96, 4 at 2.99 and 1 at 3.01 Å)", "Cu": "8 Rh at 2.58 Å and 6 Ga at 2.99 Å", "Ga1": "8 Rh at 2.58 Å, 4 Cu at 2.99 Å and 2 Mn at 2.99 Å", "Ga2": "8 Rh at 2.60 Å, 4 Mn at 2.99 Å and 2 Cu at 2.99 Å"}, "lowest_mixture_of_other_formulas": [{"formula": "Rh2MnGa", "space_group": "Fm-3m", "share_of_atoms": 0.462, "formation_energy_eV_per_atom": -0.681, "structure_is_from": "the Materials Project"}, {"formula": "Rh3CuGa2", "space_group": "P-3m1", "share_of_atoms": 0.404, "formation_energy_eV_per_atom": -0.564, "structure_is_by_analogy": true}, {"formula": "MnRh7", "space_group": "Fm-3m", "share_of_atoms": 0.077, "formation_energy_eV_per_atom": -0.129, "structure_is_by_analogy": true}, {"formula": "Cu", "share_of_atoms": 0.058}], "energy_above_that_mixture_meV_per_atom": -2}, "notes_on_the_results": {"notes": ["The formation energy is relative to antiferromagnetic δ-Mn (lower in r²SCAN than its usual form), fcc Rh, fcc Cu and α-Ga.", "The relaxed crystal is itself among the listed phases, one from OQMD."]}, "run_times": {"relaxation_and_ground_state": ["The learned potential PET-OMat, first guess at the structure, which DFT may not use (8 atoms): 7 s on 4 vCPUs (AMD EPYC).", "r²SCAN single point, 8 runs (spin-polarised): from 10 s (8 atoms, 96 k-points) to 26 s (8 atoms, 810 k-points) on 4 vCPUs (AMD EPYC), summing to 2.2 min.", "r²SCAN single point, 4 runs (16 atoms, spin-polarised): from 11 s (144 k-points, light settings) to 24 s (432 k-points) on 16 vCPUs (AMD EPYC), summing to 59 s.", "r²SCAN relaxation, 2 runs (spin-polarised, 5 steps): 12 s (8 atoms, 392 k-points) and 29 s (16 atoms, 225 k-points) on 16 vCPUs (AMD EPYC).", "r²SCAN single point with band energies (16 atoms, 432 k-points, bands at 188 k-points, spin-polarised): 46 s on 16 vCPUs (AMD EPYC).", "Together these used 48 vCPU-minutes."]}}